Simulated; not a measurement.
{"formula": "Y7Zr", "space_group": "Fm-3m", "property": "orbital make-up of the electronic states", "method": {"name": "r²SCAN, with Löwdin's projections of the states", "program": "our DFT code", "known_error": "In our tests on 61 crystals, our DFT code and VASP agreed within 0.05 eV on a centre and 1 point on a share nine times in ten, but another choice of orbitals often changes a share by 10 to 60% of itself, and typically moves a centre by 0.1 eV, or by 0.3 for an early metal's d and 0.7 for a metal's p."}, "notes": ["Our DFT code projects the states on free atoms' orbitals, made orthogonal by Löwdin's method, and our own script averages over energy, so counts and shares are approximate.", "A shell's centre is the mean energy of the middle 80% of its filled states, over all its element's atoms, and its marks are the means around their 10% and 90% points. Its count includes its share of the bonds, so a formally empty shell has one too.", "Energies are from the Fermi level, and states are counted down to −17 eV. A shell may have gaps between its marks, so its centre is a mean and needn't be a level. Weight in a distant band can pull a mark far out, and the centre too.", "Densities of states are of both spins, and are converged to about 5%, except beside narrow peaks and in dips. Those at the Fermi level are averaged over about 0.1 eV, so beside a steep edge they take in its tail.", "The rest of the states lies in shells that aren't named, such as most elements' outer s, or in no orbital, as between the atoms. Most metals' empty p shells aren't projected on, so their neighbours' counts and shares take in part of that weight.", "The d shell of Y is wide enough to take in part of the neighbours' states, so its weight in the filled states and at the Fermi level can be too high.", "The remaining notes are on the crystal's structure and ground state.", "r²SCAN can give a metal moments that are too large, or that the real one lacks, and can choose the wrong order."], "caution": "The crystal's structure or ground state is in some doubt; see the notes after the results.", "structure": {"cell": {"a": 10.098}, "sites": [["Y", "4a", 0, 0, 0], ["Y", "24d", 0, 0.25, 0.25], ["Zr", "4b", 0.5, 0.5, 0.5]], "relaxed_in": "r²SCAN", "starting_structure": "a calculated one from the Alexandria database"}, "values": {"filled_shells": {"Y 4d": {"electrons_per_atom": 2.1, "centre_eV": -0.99, "lower_mark_eV": -2.1, "upper_mark_eV": -0.2}, "Zr 4d": {"electrons_per_atom": 2.9, "centre_eV": -0.94, "lower_mark_eV": -1.9, "upper_mark_eV": -0.2}}, "states_at_the_fermi_level_per_eV_per_atom": 1.23, "mean_states_per_eV_per_atom_in_ranges_from_the_fermi_level": {"−1.5 to 0 eV": 1.24, "−0.3 to 0 eV": 1.19, "0 to 0.3 eV": 1.22, "0 to 1.5 eV": 1.48}, "shares_at_the_fermi_level_percent": {"Y 4d": 72, "Zr 4d": 14, "the rest": 14}, "states_at_the_fermi_level_per_eV_per_atom_of_its_element": {"Y 4d": 1.01, "Zr 4d": 1.37}}, "ground_state": {"method": "r²SCAN", "program": "our DFT code", "energy_above_hull_meV_per_atom": 121, "magnetic_order": "antiferromagnetic"}, "notes_on_the_results": {"notes": ["Within 1.5 eV of the Fermi level the density of states, per eV and atom and averaged over about 0.1 eV, is highest (1.74) at +0.95 eV. Within 1.5 eV of the Fermi level it is lowest (0.96) at −1.35 eV.", "The remaining notes are on the crystal's structure and ground state.", "In its magnetic order, a distortion strains the crystal by up to 0.6%, which is averaged out in the structure that is given."]}, "run_times": {"this_property": ["Our DFT code, r²SCAN single point with density of states (16 atoms, 6×6×6 k-mesh, 11×11×11 k-mesh for the density of states, spin-polarised): 5.2 min on 16 vCPUs (AMD EPYC)."]}}